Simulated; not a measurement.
{"material": "amorphous SiO₂/largely crystalline HfO₂ with an oxide layer of 75% Ge and 25% Ce", "family": "dipole layers between amorphous silica and largely crystalline hafnia", "design": {"dopant": "Ge", "codopant": "Ce", "share": 25}, "added_cations_1e14_per_cm2": {"Ce": 1.81, "Ge": 5.44}, "method": "Learned potentials made this structure. NEP89 quenched the two films, and PET-MAD relaxed them, and then, with every mass set to 25 u, melted the middle of the stack at 5000 K, held it at 3200 K for 4.5 ps, cooled it to 1400 K in 9 ps and then to 100 K, and relaxed it. r²SCAN at 500 eV (PAW, Γ point, dipole correction) then relaxed it for up to 12 steps, towards 0.12 eV/Å. Atoms tagged 0 stayed where the potentials put them, and those tagged 2 moved as one body. The undoped stacks' and crystalline oxides' values were calculated beforehand in the DFT code, with the same PAW files. A threshold shift is the vacuum step of a blank, which is the same stack with a layer of HfO₂, less this stack's.", "check_against_measurements": "This method missed its check: for six elements, differences between mean shifts were 0.32 V off, where 0.25 was allowed and predicting no change gives 0.44. That supports a large change's direction, and not its size. The other quantities are unchecked. No measured shift was compared for Ce. No measured shift was compared for Ge.", "limits": "There is no silicon channel, gate metal or fixed charge, and the layer was put at the interface by hand. The potentials have no explicit long-range electrostatics. PET-MAD's energies favour large dipoles more than r²SCAN's do, so it probably exaggerates differences between layers. The slab's free faces can set its gap. The melt's height is fixed by an assumed volume for each oxide, which the added thickness mostly repeats.", "note": "This is one small glass. Its step scatters from glass to glass by 0.6 to 1.2 V, depending on the layer, so only the mean of many is a prediction. A state's shares are as the DFT code divides it among the atoms, and another division would give other shares.", "zero_of_the_shifts": "The blank only adds HfO₂ to HfO₂, which should shift nothing, yet its vacuum step lies 0.26 ± 0.05 V from that of the stack with no layer, for an unknown cause. So the zero of these shifts is unsure by about that much, and those from the blank were mostly more negative than the measured ones.", "threshold_shift_of_all_cells_V": {"mean": -0.281, "standard_error": 0.07, "cells": 121, "mean_from_the_stack_with_no_layer": -0.006}, "r2SCAN": {"vacuum_step_hafnia_less_silica_eV": -1.823, "slab_gap_eV": 1.446, "highest_filled_state_shares": {"Si": 0.0, "O": 0.95, "Hf": 0.04, "Ge": 0.0, "Ce": 0.0}, "lowest_empty_state_shares": {"Si": 0.0, "O": 0.04, "Hf": 0.0, "Ge": 0.0, "Ce": 0.96}, "threshold_shift_V": 0.297, "largest_force_left_eV_per_angstrom": 0.112, "dopants": {"Ce": {"effective_coordination_number": 5.2, "oxygen_bond_angstrom": 2.271, "share_of_its_oxygens_on_Si": 0.25, "share_of_its_oxygens_on_Hf": 0.5}, "Ge": {"effective_coordination_number": 4.09, "oxygen_bond_angstrom": 1.772, "share_of_its_oxygens_on_Si": 0.29, "share_of_its_oxygens_on_Hf": 0.58}}, "Si_O_Si_bridges": 44, "oxygens_on_one_Si": 9, "O_O_bonds": 0}, "structure_from_the_learned_potentials": {"cell_angstrom": [10.5, 10.5, 29.0], "elements": "Si Si O O Si O Si O Si Si O O O O O O Si O O Si O O Si O O O O O Si O O O O Si O O Si Si O O Si O Si Si O O Si Si O O O O O O Si O O O O O O O Si O O Si O Si Si O O Si O O O Hf Hf O Hf Hf O Hf Hf O O O O O O Hf O O O O O O O O O Hf Hf O O O Hf Hf O O O Hf O O O O Hf O Hf O O Hf Hf O Hf Hf Hf Hf O O O O O Hf O Hf O O O O O Hf O O O Hf O Ge Ge O Ge O O Ge Ge Ge Ce O O Ce O O O O O O O O O O", "tags": "101011110001111000100001101100000001100111100011101010011100011000010001112212221112122122111221222121121112122221211122121121211122221121211122111111111111111111111111", "positions_angstrom": [[0.906, 4.262, 11.792], [3.743, 7.962, 6.055], [9.181, 7.73, 12.902], [6.683, 7.696, 7.95], [9.102, 6.448, 11.896], [1.186, 7.734, 9.403], [5.847, 9.761, 12.289], [2.696, 5.6, 9.065], [7.82, 4.75, 7.108], [2.595, 2.684, 7.385], [5.491, 1.182, 6.222], [2.906, 1.162, 12.627], [4.897, 5.827, 12.417], [8.51, 4.324, 16.258], [5.845, 9.964, 10.582], [7.615, 5.301, 8.627], [2.109, 6.927, 8.365], [10.08, 1.79, 8.221], [6.038, 6.774, 10.3], [6.416, 6.373, 8.835], [4.412, 10.348, 8.184], [3.906, 3.559, 7.704], [4.159, 0.345, 6.647], [9.346, 2.136, 14.581], [6.417, 8.128, 12.365], [9.396, 4.462, 6.945], [5.599, 1.023, 12.548], [4.249, 1.473, 10.363], [6.806, 7.455, 6.339], [1.114, 6.364, 7.233], [6.284, 1.548, 8.718], [2.072, 2.208, 8.821], [2.573, 7.153, 5.203], [4.028, 4.717, 8.825], [5.128, 5.672, 8.172], [0.427, 3.502, 10.416], [10.08, 8.025, 9.482], [6.64, 1.864, 7.153], [7.368, 5.939, 6.083], [2.397, 4.94, 11.716], [4.255, 1.734, 11.961], [10.281, 5.365, 12.182], [0.337, 10.166, 11.35], [9.496, 8.738, 6.411], [3.752, 9.564, 5.755], [1.523, 3.654, 6.711], [1.678, 3.416, 14.584], [0.608, 2.153, 9.471], [4.521, 4.284, 10.276], [0.493, 5.216, 5.015], [7.614, 5.787, 12.132], [6.892, 3.44, 6.876], [4.361, 3.251, 12.507], [9.544, 8.254, 7.972], [1.056, 6.641, 5.641], [9.295, 6.876, 10.323], [9.858, 9.344, 10.373], [0.683, 0.978, 10.519], [3.296, 7.754, 7.62], [2.926, 1.389, 6.494], [8.011, 1.134, 6.755], [1.684, 9.325, 11.707], [3.993, 4.64, 11.767], [10.473, 7.84, 5.458], [5.292, 7.533, 5.723], [9.605, 1.288, 6.727], [10.063, 10.273, 6.345], [5.233, 0.518, 9.472], [0.107, 3.94, 6.007], [7.954, 8.522, 5.868], [10.096, 2.412, 5.619], [6.223, 6.614, 11.876], [1.074, 3.265, 13.088], [6.245, 4.071, 18.256], [1.907, 3.957, 22.168], [8.627, 0.456, 23.549], [8.195, 5.274, 17.96], [4.625, 7.462, 21.974], [3.38, 0.458, 23.559], [6.041, 2.208, 22.449], [10.185, 6.06, 17.984], [9.992, 0.197, 19.811], [10.462, 3.872, 19.786], [9.878, 3.961, 21.963], [8.715, 3.547, 18.954], [9.877, 0.459, 21.967], [4.676, 2.212, 23.925], [8.254, 0.9, 19.388], [4.626, 0.462, 21.971], [0.794, 5.708, 22.449], [0.939, 0.007, 18.253], [5.113, 7.751, 18.375], [0.608, 4.298, 15.507], [9.875, 7.46, 21.964], [1.906, 7.46, 22.169], [1.763, 9.883, 14.419], [9.924, 2.211, 23.923], [7.484, 9.209, 23.973], [7.484, 5.704, 23.978], [0.011, 0.333, 14.575], [6.041, 9.208, 22.451], [3.748, 3.406, 17.214], [3.072, 0.194, 17.161], [2.234, 2.209, 23.985], [7.012, 7.695, 19.538], [4.588, 0.46, 19.865], [5.918, 3.88, 14.993], [2.235, 9.209, 23.984], [1.738, 2.006, 15.412], [3.379, 7.459, 23.561], [7.156, 0.458, 22.158], [4.626, 3.966, 21.974], [1.906, 0.459, 22.171], [5.882, 9.245, 20.376], [0.793, 2.208, 22.453], [1.788, 7.53, 19.042], [5.733, 7.409, 16.361], [5.761, 6.152, 20.316], [9.925, 9.205, 23.924], [8.63, 7.455, 23.55], [7.175, 2.132, 18.408], [7.483, 2.206, 23.972], [1.86, 1.946, 17.551], [3.987, 7.28, 19.909], [0.792, 9.208, 22.452], [10.223, 7.357, 19.8], [7.156, 3.959, 22.159], [4.896, 1.406, 15.318], [3.044, 4.266, 14.661], [3.323, 1.997, 19.298], [7.153, 7.456, 22.165], [3.379, 3.958, 23.56], [9.925, 5.706, 23.92], [8.629, 3.956, 23.548], [0.676, 5.63, 20.425], [7.404, 1.72, 16.483], [4.676, 5.709, 23.935], [0.582, 9.138, 20.456], [2.233, 5.709, 23.98], [4.499, 3.76, 19.222], [3.333, 9.393, 19.482], [1.35, 3.811, 18.322], [4.678, 9.211, 23.93], [6.039, 5.706, 22.457], [0.484, 2.023, 20.28], [8.062, 8.602, 13.991], [4.427, 4.227, 15.763], [8.439, 6.222, 19.835], [2.731, 9.947, 12.983], [7.147, 10.058, 13.418], [3.421, 5.472, 19.211], [4.728, 0.239, 16.553], [9.745, 3.172, 15.947], [2.19, 9.2, 18.07], [6.824, 1.981, 14.521], [4.371, 5.928, 16.254], [5.16, 9.207, 15.95], [1.857, 5.941, 17.391], [5.792, 2.223, 20.173], [9.197, 9.488, 15.056], [7.106, 7.482, 14.931], [8.785, 8.799, 19.443], [10.323, 2.01, 17.138], [7.306, 7.024, 17.599], [5.587, 0.648, 18.08], [2.22, 8.032, 16.738], [4.335, 9.29, 12.863], [10.126, 0.172, 12.704]]}, "structure_after_r2SCAN": {"cell_angstrom": [10.5, 10.5, 29.0], "elements": "Si Si O O Si O Si O Si Si O O O O O O Si O O Si O O Si O O O O O Si O O O O Si O O Si Si O O Si O Si Si O O Si Si O O O O O O Si O O O O O O O Si O O Si O Si Si O O Si O O O Hf Hf O Hf Hf O Hf Hf O O O O O O Hf O O O O O O O O O Hf Hf O O O Hf Hf O O O Hf O O O O Hf O Hf O O Hf Hf O Hf Hf Hf Hf O O O O O Hf O Hf O O O O O Hf O O O Hf O Ge Ge O Ge O O Ge Ge Ge Ce O O Ce O O O O O O O O O O", "tags": "101011110001111000100001101100000001100111100011101010011100011000010001112212221112122122111221222121121112122221211122121121211122221121211122111111111111111111111111", "positions_angstrom": [[0.854, 4.18, 11.792], [3.743, 7.962, 6.055], [9.12, 7.615, 12.919], [6.683, 7.696, 7.95], [9.081, 6.378, 11.867], [1.181, 7.728, 9.401], [5.827, 9.666, 12.254], [2.7, 5.605, 9.078], [7.82, 4.75, 7.108], [2.595, 2.684, 7.385], [5.491, 1.182, 6.222], [2.899, 1.078, 12.679], [4.878, 5.746, 12.417], [8.29, 3.983, 16.202], [5.893, 9.929, 10.559], [7.615, 5.301, 8.627], [2.109, 6.927, 8.365], [10.08, 1.79, 8.221], [5.984, 6.754, 10.292], [6.416, 6.373, 8.835], [4.412, 10.348, 8.184], [3.906, 3.559, 7.704], [4.159, 0.345, 6.647], [9.199, 1.809, 14.615], [6.425, 8.041, 12.349], [9.396, 4.462, 6.945], [5.571, 0.913, 12.556], [4.24, 1.394, 10.385], [6.806, 7.455, 6.339], [1.114, 6.364, 7.233], [6.284, 1.548, 8.718], [2.072, 2.208, 8.821], [2.573, 7.153, 5.203], [4.028, 4.717, 8.825], [5.128, 5.672, 8.172], [0.398, 3.51, 10.372], [10.074, 8.001, 9.472], [6.64, 1.864, 7.153], [7.368, 5.939, 6.083], [2.37, 4.806, 11.778], [4.234, 1.649, 11.98], [10.262, 5.309, 12.185], [0.315, 10.146, 11.306], [9.496, 8.738, 6.411], [3.752, 9.564, 5.755], [1.523, 3.654, 6.711], [1.466, 3.113, 14.544], [0.601, 2.151, 9.46], [4.494, 4.237, 10.272], [0.493, 5.216, 5.015], [7.591, 5.706, 12.053], [6.892, 3.44, 6.876], [4.378, 3.167, 12.496], [9.544, 8.254, 7.972], [1.056, 6.641, 5.641], [9.3, 6.846, 10.315], [9.831, 9.329, 10.341], [0.634, 1.004, 10.544], [3.296, 7.754, 7.62], [2.926, 1.389, 6.494], [8.011, 1.134, 6.755], [1.684, 9.319, 11.598], [3.973, 4.549, 11.77], [10.473, 7.84, 5.458], [5.292, 7.533, 5.723], [9.605, 1.288, 6.727], [10.063, 10.273, 6.345], [5.249, 0.492, 9.465], [0.107, 3.94, 6.007], [7.954, 8.522, 5.868], [10.096, 2.412, 5.619], [6.197, 6.53, 11.851], [0.895, 3.102, 13.035], [5.961, 3.737, 18.215], [1.591, 3.602, 22.074], [8.311, 0.101, 23.456], [7.874, 4.915, 17.893], [4.309, 7.106, 21.88], [3.064, 0.103, 23.465], [5.725, 1.852, 22.355], [9.889, 5.69, 17.914], [9.697, -0.153, 19.707], [10.188, 3.519, 19.689], [9.562, 3.605, 21.87], [8.41, 3.224, 18.922], [9.561, 0.104, 21.874], [4.36, 1.856, 23.832], [7.945, 0.573, 19.417], [4.31, 0.107, 21.878], [0.478, 5.353, 22.356], [0.656, -0.334, 18.143], [4.831, 7.435, 18.261], [0.429, 3.994, 15.511], [9.559, 7.104, 21.87], [1.59, 7.105, 22.075], [1.727, 9.641, 14.337], [9.608, 1.856, 23.83], [7.168, 8.854, 23.879], [7.168, 5.349, 23.884], [-0.049, 0.055, 14.556], [5.725, 8.853, 22.358], [3.511, 3.05, 17.198], [2.821, -0.109, 17.115], [1.918, 1.853, 23.891], [6.72, 7.37, 19.428], [4.286, 0.119, 19.781], [5.751, 3.586, 15.083], [1.919, 8.854, 23.89], [1.451, 1.69, 15.372], [3.063, 7.103, 23.467], [6.84, 0.103, 22.064], [4.31, 3.61, 21.88], [1.59, 0.103, 22.077], [5.552, 8.877, 20.284], [0.477, 1.853, 22.359], [1.483, 7.209, 18.927], [5.476, 7.1, 16.248], [5.456, 5.805, 20.211], [9.609, 8.849, 23.83], [8.314, 7.099, 23.456], [6.897, 1.79, 18.407], [7.167, 1.85, 23.879], [1.641, 1.644, 17.563], [3.714, 6.972, 19.807], [0.476, 8.852, 22.358], [9.915, 7.006, 19.697], [6.84, 3.603, 22.065], [4.724, 1.107, 15.277], [2.871, 3.874, 14.638], [3.028, 1.68, 19.274], [6.837, 7.101, 22.072], [3.063, 3.603, 23.466], [9.609, 5.35, 23.827], [8.313, 3.6, 23.455], [0.365, 5.288, 20.337], [7.248, 1.353, 16.516], [4.36, 5.354, 23.842], [0.271, 8.79, 20.359], [1.917, 5.354, 23.886], [4.224, 3.464, 19.206], [3.03, 9.06, 19.4], [1.15, 3.538, 18.287], [4.362, 8.856, 23.836], [5.723, 5.351, 22.363], [0.208, 1.671, 20.183], [7.945, 8.416, 13.999], [4.217, 3.884, 15.772], [8.123, 5.898, 19.746], [2.706, 9.838, 12.926], [7.066, 9.928, 13.47], [3.14, 5.173, 19.108], [4.472, -0.073, 16.479], [9.568, 2.864, 15.964], [1.906, 8.872, 17.976], [6.706, 1.697, 14.553], [4.125, 5.602, 16.199], [4.843, 8.881, 15.874], [1.568, 5.614, 17.313], [5.49, 1.876, 20.118], [9.114, 9.236, 15.077], [6.929, 7.3, 14.887], [8.485, 8.468, 19.313], [10.107, 1.786, 17.243], [7.013, 6.666, 17.5], [5.32, 0.309, 18.018], [1.939, 7.706, 16.64], [4.3, 9.173, 12.747], [10.088, 0.037, 12.69]]}, "run_times": ["melt and quench of 2 cells with the learned potential PET-MAD, 64 runs (168 atoms): 2,099 to 6,248 s each on 4 vCPUs (AMD EPYC, Intel Xeon).", "r²SCAN relaxation, 127 runs (168 atoms): 336 to 10,335 s each on 16 vCPUs (AMD EPYC, Intel Xeon).", "HSE06 single point, 4 runs (168 atoms): 605 to 1,280 s each on 16 vCPUs (AMD EPYC, Intel Xeon)."]}